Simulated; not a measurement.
{"formula": "BaZrV2O8", "space_group": "P-3m1", "property": "surface energy and band edges", "of": {"face": "(1 0 -1 2)", "termination": "O, with O at 0.92 Å beneath it as cut"}, "method": {"name": "r²SCAN on a slab, with HSE06 for the band edges that are marked so", "program": "dft", "known_error": "In our tests on ten faces, ionisation energies were on average 0.4 eV off in HSE06 and 0.8 in r²SCAN, and up to 1.1 and 1.7 too low (MgO), and seven faces' affinities 0.3 and 0.4 eV off on average, and up to 0.9 and 1.2; the surface energy is untested."}, "notes": ["The band edges are the crystal's own, and leave out the face's states in the gap.", "The cut isn't flat, but goes round some atoms.", "The cut breaks 11.7 Ba–O (2.84 to 3.25 Å) and 2.9 Zr–O (2.08 Å) bonds per nm², for the two new faces together.", "The slab is bare and stoichiometric. A learned potential (PET-OMat) chose its cut and starting positions, from which r²SCAN relaxed it, with its middle held. A reconstruction may have been missed.", "The remaining notes are on the crystal's structure and ground state.", "In our tests on thirteen oxides of pentavalent V, the gap in r²SCAN was from 13% narrower than the measured one to 30% wider, and more often wider."], "caution": "Some of these results are doubtful; see the notes after them.", "values": {"surface_energy_J_per_m2": 0.53, "ionisation_energy_eV": 7.64, "electron_affinity_eV": 4.2, "ionisation_energy_hse06_eV": 8.38, "electron_affinity_hse06_eV": 3.82, "gap_at_face_eV": 3.02, "filled_surface_states_above_valence_top_eV": 0.42, "tensile_surface_stress_averaged_over_directions_N_per_m": 1.0, "outer_atoms_move_out_from_slab_middle_A": {"O": -0.71}}, "structure": {"cell": {"a": 5.627, "c": 7.311}, "sites": [["Ba", "1a", 0, 0, 0], ["Zr", "1b", 0, 0, 0.5], ["V", "2d", "1/3", "2/3", 0.2462], ["O", "2d", "1/3", "2/3", 0.0217], ["O", "6i", 0.1648, 0.8352, 0.3196]], "relaxed_in": "r²SCAN", "starting_structure": "a calculated one, made by putting other elements into a structure from the Materials Project or the Crystallography Open Database and relaxing it with the learned potential PET-OMat", "slab": {"atoms": 72, "thickness_A": 17.5, "surface_cell": {"a": 5.63, "b": 12.18, "gamma": 90.0}}}, "ground_state": {"method": "r²SCAN", "program": "dft", "energy_above_hull_meV_per_atom": 0, "magnetic_order": "none"}, "notes_on_the_results": {"notes": ["The gap at the face isn't converged with thickness: a thinner slab's is at most 2.70 eV."]}, "run_times": {"this_property": ["The learned potential PET-OMat, first guess at the structure, which DFT may not use (12 atoms): 11 s on 4 vCPUs (AMD EPYC).", "The learned potential PET-OMat, screening and relaxations of candidate slabs, 3 runs (at most 128 atoms): from 2.7 min (1 face) to 11 min (12 faces) on 16 vCPUs, summing to 19 min.", "r²SCAN relaxation in a fixed cell, 6 runs (cell with vacuum): from 18 s (48 atoms, 6 k-points, 7 steps) to 69 s (120 atoms, 4 k-points, 12 steps) on 16 vCPUs, summing to 4.5 min.", "r²SCAN single point, 7 runs (cell with vacuum): from 7 s (48 atoms, 6 k-points) to 36 s (120 atoms, 6 k-points) on 16 vCPUs (AMD EPYC), summing to 2.1 min.", "r²SCAN single point, 4 runs: from 14 s (12 atoms, 72 k-points) to 47 s (48 atoms, 3 k-points, cell with vacuum) on 4 vCPUs (Intel Xeon), summing to 1.8 min.", "r²SCAN single point with band energies, 3 runs (cell with vacuum): from 38 s (72 atoms, 8 k-points, bands at 18 k-points) to 1.7 min (72 atoms, 12 k-points, bands at 18 k-points) on 16 vCPUs, summing to 3.4 min.", "r²SCAN single point with band energies (12 atoms, 36 k-points, bands at 1 k-point): 4 s on 4 vCPUs (Intel Xeon).", "HSE06 single point with band energies (12 atoms, 36 k-points, bands at 1 k-point): 6 s on 16 vCPUs (AMD EPYC).", "HSE06 single point, 2 runs (48 atoms, cell with vacuum): 25 s (3 k-points) and 2.7 min (6 k-points) on 16 vCPUs.", "Together these used 8.7 vCPU-hours.", "These runs were for 3 cuts of its faces together."]}}